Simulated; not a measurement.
{"formula": "SrCu3Sn4O12", "space_group": "Im-3", "property": "core-level binding energy in X-ray photoemission", "of": {"line": "O 1s"}, "method": {"name": "HSE06 without the valence electrons' spin–orbit coupling, with a core electron taken out of one atom in a supercell of 80 atoms, and the valence electrons relaxed (ΔSCF)", "program": "dft", "known_error": "In our tests without moments, this calculation in HSE06 missed 25 measured lines of B to Ti by 0.45 eV on average, mostly on the low side."}, "notes": ["The spins were started in the crystal's ferromagnetic order.", "Counted from the valence band's top, an energy tells as much of that top as of the atom's charge, and a spectrum that is counted from the Fermi level would lie higher.", "The energies are the calculation's own, with no measured line to set their scale. In the supercell, the DFT code's search for a lower state of the electrons was off. Satellites, vibrations and surfaces are left out.", "The remaining notes are on the crystal's structure and ground state.", "r²SCAN can choose the wrong magnetic order, or give one to a crystal that really has none."], "caution": "The crystal's structure or ground state is in some doubt; see the notes after the results.", "structure": {"cell": {"a": 7.695}, "sites": [["Sr", "2a", 0, 0, 0], ["Cu", "6b", 0, 0.5, 0.5], ["Sn", "8c", 0.25, 0.25, 0.25], ["O", "24g", 0, 0.1726, 0.3097]], "relaxed_in": "r²SCAN", "starting_structure": "a calculated one from the Materials Project"}, "values": {"binding_energy_from_the_valence_band_top_eV": 526.99, "counted_from": "the valence band's top"}, "ground_state": {"method": "r²SCAN", "program": "dft", "energy_above_hull_meV_per_atom": 23, "magnetic_order": "ferromagnetic"}, "notes_on_the_results": {"notes": ["The same calculation in plain r²SCAN gives 528.83 eV. Part of that difference is the core's own, and alike in all of the element's crystals.", "The hole leaves the supercell charged. The DFT code adds 0.40 eV for its periodic images, with the electrons' permittivity of 5.3 that it gives in PBEsol+U.", "The remaining notes are on the crystal's structure and ground state.", "Without a U, the gap in r²SCAN of a compound with moments on an open d shell can be several times too narrow."]}, "run_times": {"this_property": ["HSE06 single point (20 atoms, 32 k-points, spin-polarised): 31 s on 16 vCPUs (AMD EPYC).", "PBEsol+U DFPT permittivity and Born charges with their ground state (20 atoms, 5×5×5 k-mesh, 6×6×6 k-mesh for the field's response in a reduced basis, spin-polarised): 2.4 min on 16 vCPUs (AMD EPYC).", "pydefect, image-charge correction: 2 s on 4 vCPUs (AMD EPYC).", "HSE06 ΔSCF core-level binding energy from a ground state and a core-hole run (80 atoms, 2×2×2 k-mesh, spin-polarised): 40 min on 32 vCPUs (AMD EPYC).", "r²SCAN single point (20 atoms, 32 k-points, spin-polarised): 7 s on 4 vCPUs (Intel Xeon).", "r²SCAN ΔSCF core-level binding energy from a ground state and a core-hole run (80 atoms, 2×2×2 k-mesh, spin-polarised): 1.9 min on 16 vCPUs (AMD EPYC).", "Together these used 23 vCPU-hours."]}}